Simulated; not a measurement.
{"formula": "FeW2Cl10", "space_group": "C2/c", "property": "orbital make-up of the electronic states", "method": {"name": "r²SCAN+U+rVV10 (U = 2.5 eV on Fe and 3 eV on W), with Löwdin's projections of the states", "program": "our DFT code", "known_error": "In our tests on eleven compounds of Cr to Ni, VASP's U, which acts on other orbitals than our DFT code's, gave the d states 1 to 9 points more of the valence edge, in one made the lowest empty state another band's, and moved the d states' centre up by up to 0.4 eV and the anion's p down by up to 0.6 in the five where those were compared, while another choice of orbitals often changes a share by 10 to 60% of itself."}, "notes": ["Our DFT code projects the states on free atoms' orbitals, made orthogonal by Löwdin's method, and our own script averages over energy, so counts and shares are approximate.", "A shell's centre is the mean energy of the middle 80% of its filled states, over all its element's atoms, and its marks are the means around their 10% and 90% points. Its count includes its share of the bonds, so a formally empty shell has one too.", "Energies are from the valence-band top, and states are counted down to −12 eV, or −17 for W 5d and Cl 3p. A shell may have gaps between its marks, so its centre is a mean and needn't be a level. Weight in a distant band can pull a mark far out, and the centre too.", "The U lowers the filled states of the shell that it acts on and raises the empty ones, so these figures depend on its size.", "The shares of the highest filled and the lowest empty state are means over any states that are degenerate with them. Those within 0.3 eV can differ, since a flatter band nearby can outweigh that state.", "The rest of the states lies in shells that aren't named, such as most elements' outer s, or in no orbital, as between the atoms. Most metals' empty p shells aren't projected on, so their neighbours' counts and shares take in part of that weight.", "These states are calculated without spin–orbit coupling, which would split W 5d.", "The remaining notes are on the crystal's structure and ground state.", "The magnetic orders were compared without spin–orbit coupling, which is strong on W, and can change which is lowest.", "r²SCAN+U+rVV10 can choose the wrong magnetic order, or give one to a crystal that really has none."], "caution": "The crystal's structure or ground state is in some doubt; see the notes after the results.", "values": {"filled_shells": {"Fe 3d": {"electrons_per_atom": 6.2, "centre_eV": -3.63, "lower_mark_eV": -5.4, "upper_mark_eV": -0.5}, "W 5d": {"electrons_per_atom": 4.3, "centre_eV": null, "lower_mark_eV": null, "upper_mark_eV": -0.4}, "Cl 3p": {"electrons_per_atom": 5.4, "centre_eV": -3.31, "lower_mark_eV": -5.4, "upper_mark_eV": -1.6}}, "shares_within_0.3_eV_of_the_valence_band_top_percent": {"Cl 3p": 40, "W 5d": 31, "Fe 3d": 27, "the rest": 1}, "shares_within_0.3_eV_of_the_conduction_band_bottom_percent": {"W 5d": 63, "Cl 3p": 35, "the rest": 2}, "shares_of_the_highest_filled_state_percent": {"Fe 3d": 41, "Cl 3p": 36, "W 5d": 23, "the rest": 1}, "shares_of_the_lowest_empty_state_percent": {"W 5d": 61, "Cl 3p": 36, "the rest": 2}}, "structure": {"cell": {"a": 6.132, "b": 17.787, "c": 11.825, "beta": 101.63}, "sites": [["Fe", "4e", 0, 0.0408, 0.25], ["W", "4e", 0, 0.2478, 0.25], ["W", "4e", 0, 0.4486, 0.25], ["Cl", "8f", 0.1108, 0.1547, 0.1332], ["Cl", "8f", 0.1168, 0.3452, 0.1295], ["Cl", "8f", 0.1299, 0.4548, 0.6325], ["Cl", "8f", 0.1306, 0.0508, 0.6249], ["Cl", "8f", 0.1555, 0.2469, 0.6365]], "relaxed_in": "r²SCAN+U+rVV10 (U = 2.5 eV on Fe and 3 eV on W)", "starting_structure": "a calculated one from the Open Quantum Materials Database"}, "ground_state": {"method": "r²SCAN+U+rVV10", "program": "our DFT code", "energy_above_hull_meV_per_atom": 21, "magnetic_order": "antiferromagnetic"}, "notes_on_the_results": {"notes": ["Part of W 5d lies far down, among the s bands, which pull its lower mark down to −9.5 eV, and can pull its centre too, which comes out at −3.91 eV, so neither is given as a value.", "The remaining notes are on the crystal's structure and ground state.", "The crystal's relaxation moved far from the starting structure.", "The electrons with a U may settle in several states, and this is the lowest that a search found in this cell.", "A U works against bonds between atoms of Mo or W, and favours moments in their place. In this crystal, atoms of Mo or W have moments, and their polyhedra share edges or faces. Not all such neighbours really bond. But if these do, their moments, their couplings and the gap may be false, and a form with shorter bonds may be more stable.", "The gap in r²SCAN+U+rVV10 may be too narrow, but a U on Mo or W can also open a gap in a crystal that is really a metal."]}, "run_times": {"this_property": ["Our DFT code, r²SCAN+U+rVV10 single point with density of states (52 atoms, 45 k-points, 180-point k-mesh for the density of states, spin-polarised): 5.9 min on 16 vCPUs (AMD EPYC)."]}}